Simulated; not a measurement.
{"formula": "Na2MnGeSe4", "space_group": "I-4", "property": "band gap", "method": {"name": "HSE06, without phonons or spin–orbit coupling", "program": "dft", "known_error": "In our tests on eight chalcogenides of divalent manganese, HSE06 missed the measured gap by 0.3 eV on average, and was about 1 eV too narrow in the one oxide."}, "notes": ["Whether the gap is direct is judged in the zone of the magnetic cell, which is twice as large as the crystal's primitive cell and folds its bands.", "The remaining notes are on the crystal's structure and ground state.", "r²SCAN+rVV10 can choose the wrong magnetic order, or give one to a crystal that really has none."], "structure": {"cell": {"a": 6.834, "c": 8.992}, "sites": [["Na", "2a", 0, 0, 0], ["Na", "2c", 0, 0.5, 0.25], ["Mn", "2b", 0, 0, 0.5], ["Ge", "2d", 0, 0.5, 0.75], ["Se", "8g", 0.1916, 0.2743, 0.6147]], "relaxed_in": "r²SCAN+rVV10", "starting_structure": "a calculated one from the Alexandria database"}, "values": {"band_gap_eV": 2.32, "gap_type": "direct", "least_direct_gap_eV": 2.32}, "ground_state": {"method": "r²SCAN+rVV10", "program": "dft", "energy_above_hull_meV_per_atom": 28, "band_gap_eV": 1.51, "magnetic_order": "antiferromagnetic"}, "run_times": {"this_property": ["HSE06 single point with band energies (16 atoms, 3×3×3 k-mesh, bands at 5 k-points, spin-polarised): 94 s on 16 vCPUs (Intel Xeon)."]}}